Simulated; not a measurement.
{"formula": "CaCuAgGa2", "space_group": "I-4m2", "property": "orbital make-up of the electronic states", "method": {"name": "r²SCAN, with Löwdin's projections of the states", "program": "our DFT code", "known_error": "In our tests on 61 crystals, our DFT code and VASP agreed within 0.05 eV on a centre and 1 point on a share nine times in ten, but another choice of orbitals often changes a share by 10 to 60% of itself, and typically moves a centre by 0.1 eV, or by 0.3 for an early metal's d and 0.7 for a metal's p."}, "notes": ["Our DFT code projects the states on free atoms' orbitals, made orthogonal by Löwdin's method, and our own script averages over energy, so counts and shares are approximate.", "A shell's centre is the mean energy of the middle 80% of its filled states, over all its element's atoms, and its marks are the means around their 10% and 90% points. Its count includes its share of the bonds, so a formally empty shell has one too.", "Energies are from the Fermi level, and states are counted down to −12 eV, or −17 for Ga 4s and Ga 4p. A shell may have gaps between its marks, so its centre is a mean and needn't be a level. Weight in a distant band can pull a mark far out, and the centre too.", "Densities of states are of both spins, and are converged to about 5%, except beside narrow peaks and in dips. Those at the Fermi level are averaged over about 0.1 eV, so beside a steep edge they take in its tail.", "The rest of the states lies in shells that aren't named, such as most elements' outer s, or in no orbital, as between the atoms. Most metals' empty p shells aren't projected on, so their neighbours' counts and shares take in part of that weight.", "The empty d shell of Ca is projected on for the shares, and not for the counts.", "The d shell of Ca is wide enough to take in part of the neighbours' states, so its weight at the Fermi level can be too high."], "values": {"filled_shells": {"Cu 3d": {"electrons_per_atom": 9.7, "centre_eV": -3.02, "lower_mark_eV": -3.5, "upper_mark_eV": -2.4}, "Ag 4d": {"electrons_per_atom": 9.7, "centre_eV": -5.45, "lower_mark_eV": -6.3, "upper_mark_eV": -4.3}, "Ga 4s": {"electrons_per_atom": 1.4, "centre_eV": -6.53, "lower_mark_eV": -8.6, "upper_mark_eV": -1.7}, "Ga 4p": {"electrons_per_atom": 2.8, "centre_eV": -2.55, "lower_mark_eV": -6.2, "upper_mark_eV": -0.3}}, "states_at_the_fermi_level_per_eV_per_atom": 0.46, "mean_states_per_eV_per_atom_in_ranges_from_the_fermi_level": {"−1.5 to 0 eV": 0.45, "−0.3 to 0 eV": 0.5, "0 to 0.3 eV": 0.43, "0 to 1.5 eV": 0.35}, "shares_at_the_fermi_level_percent": {"Ga 4p": 55, "Ca 3d": 21, "Cu 3d": 6, "Ga 4s": 5, "Ag 4d": 4, "the rest": 10}, "states_at_the_fermi_level_per_eV_per_atom_of_its_element": {"Ca 3d": 0.47, "Cu 3d": 0.13, "Ag 4d": 0.083, "Ga 4s": 0.057, "Ga 4p": 0.63}}, "structure": {"cell": {"a": 4.281, "c": 10.414}, "sites": [["Ca", "2a", 0, 0, 0], ["Cu", "2c", 0, 0.5, 0.25], ["Ag", "2d", 0, 0.5, 0.75], ["Ga", "4e", 0, 0, 0.3795]], "relaxed_in": "r²SCAN", "starting_structure": "a calculated one from the Alexandria database"}, "ground_state": {"method": "r²SCAN", "program": "our DFT code", "energy_above_hull_meV_per_atom": 71, "magnetic_order": "none"}, "notes_on_the_results": {"notes": ["Within 1.5 eV of the Fermi level the density of states, per eV and atom and averaged over about 0.1 eV, is highest (0.59) at the lower end of that range. Within 1.5 eV of the Fermi level it is lowest (0.27) at +1.15 eV."]}, "run_times": {"this_property": ["Our DFT code, r²SCAN single point with density of states, 2 runs (5 atoms, 9×9×9 k-mesh, 17×17×17 k-mesh for the density of states): 61 s each on 4 vCPUs (AMD EPYC).", "Of these, the runs added for the analysis of the shells (methods run: r²SCAN) used 4.1 vCPU-minutes.", "Of these, the runs added for the analysis of the Fermi level (methods run: r²SCAN) used 4.1 vCPU-minutes.", "A calculation may also rest on runs that weren't added for it."]}}